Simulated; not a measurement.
{"formula": "Mg5NiAu6", "space_group": "Immm", "property": "plasma frequency and Fermi velocity", "method": {"name": "r²SCAN", "program": "The DFT code and BoltzTraP2 26.3.1", "known_error": "In our tests on 28 metals, its plasma frequencies missed the measured ones by 13% in the median and were mostly too high, most of all in the magnets Fe and FeSn, at 1.7 and 2.6 times the measured."}, "notes": ["BoltzTraP2 interpolated the bands from 1178 irreducible k-points. The sums over the Fermi surface are at 300 K, without spin–orbit coupling. The plasma frequency is Drude's, unscreened. All electrons are taken to have one mean free path λ, which isn't calculated. Correlations that make electrons heavier are left out."], "structure": {"cell": {"a": 4.512, "b": 6.587, "c": 13.525}, "sites": [["Mg", "2a", 0, 0, 0], ["Mg", "4i", 0, 0, 0.3296], ["Mg", "4j", 0.5, 0, 0.1657], ["Ni", "2d", 0.5, 0, 0.5], ["Au", "4h", 0, 0.2351, 0.5], ["Au", "8l", 0, 0.259, 0.1602]], "relaxed_in": "r²SCAN", "starting_structure": "a calculated one from the Alexandria database"}, "values": {"plasma_frequency_eV": 6.14, "rms_fermi_velocity_1e5_m_per_s": 8.33, "resistivity_times_mean_free_path_1e-16_ohm_m2": 11.6, "lowest_plasma_frequency_eV": 5.87, "highest_plasma_frequency_eV": 6.44, "resistivity_times_mean_free_path_along_best_axis_1e-16_ohm_m2": 10.7, "resistivity_times_mean_free_path_along_worst_axis_1e-16_ohm_m2": 12.9}, "ground_state": {"method": "r²SCAN", "program": "dft", "energy_above_hull_meV_per_atom": 39, "magnetic_order": "none"}, "notes_on_the_results": {"notes": ["The plasma frequency is 6.44 eV along a, 6.11 along b and 5.87 along c, with a root mean square of 6.14. On their own k-mesh, these sums have 0.35 states per eV and atom at the Fermi level.", "The resistivity times λ is 10.7 × 10⁻¹⁶ Ω m² along a, 11.5 along b and 12.9 along c, with a harmonic mean of 11.6."]}, "run_times": {"this_property": ["r²SCAN single point with band energies, 7 runs (12 atoms, 240 k-points): from 15 s (bands at 66 k-points) to 91 s (bands at 1,178 k-points) on 16 vCPUs (Intel Xeon), summing to 4.9 min.", "BoltzTraP2, band interpolation and Boltzmann transport, 4 runs (12 atoms): from 11 s (6 bands, 66 irreducible k-points) to 21 s (7 bands, 1,178 irreducible k-points) on 4 vCPUs (Intel Xeon), summing to 60 s.", "Together these used 82 vCPU-minutes."]}}